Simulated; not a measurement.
{"formula": "CoZr6Cl15", "space_group": "Im-3m", "property": "phonon spectrum", "method": {"name": "harmonic phonons by finite displacements in r²SCAN", "program": "The DFT code for the forces and phonopy 4.13 for the interpolation, with our own scripts for the force constants and sums", "known_error": "In our tests of r²SCAN on insulators without moments, the highest optical frequency at Γ, without any longitudinal shift, was typically 1.3% from the measured one (91 crystals) and the entropy at 298 K 1.2% (62), with nine in ten within about 6 and 4%, but one soft polar mode was 30% too low."}, "notes": ["The force constants are from frozen waves at 3 distinct wavevectors, on a superlattice that is at least 17 Å across.", "The LO–TO splitting is from Born charges and ε∞ found by perturbation theory with r²SCAN.", "The optical frequencies at Γ are without the shift of the longitudinal modes.", "The sums over the modes are given whether or not the crystal survives to each temperature, and leave out anharmonicity and thermal expansion.", "An instability between the calculated wavevectors could be missed, as could a weak one to a uniform strain.", "The Debye temperature is that of a Debye spectrum with the same mean frequency, and can lie far from the usual one, which rests on the sound waves.", "The dispersion's lines are in the reciprocal axes of the conventional cell, and run from Γ up to the wave that doubles the primitive cell. A point with * is interpolated, which is least sure for the lowest branches, and can make a real mode imaginary. At ζ = 0 the longitudinal modes have their shift for that direction.", "The remaining notes are on the crystal's structure and ground state.", "The gap of a halide in r²SCAN is typically 25 to 35% too narrow, by our tests."], "values": {"has_imaginary_modes": false, "highest_frequency_cm-1": 345, "optical_frequencies_at_gamma_cm-1": [58, 58, 58, 92, 92, 92, 96, 96, 96, 100, 100, 100, 106, 106, 114, 114, 114, 129, 129, 129, 134, 134, 134, 142, 147, 147, 147, 182, 182, 182, 184, 184, 184, 190, 190, 198, 222, 222, 222, 223, 223, 223, 236, 236, 236, 239, 241, 241, 272, 272, 292, 292, 292, 293, 293, 293, 312, 319, 319, 319, 322, 322, 322], "highest_longitudinal_frequency_at_gamma_cm-1": 345, "frequencies_at_zone_boundary_cm-1": {"N": [39, 41, 47, 50, 52, 66, 93, 93, 94, 96, 97, 98, 99, 101, 105, 107, 108, 112, 114, 119, 122, 124, 126, 127, 129, 135, 147, 149, 151, 151, 153, 172, 180, 182, 184, 202, 203, 205, 216, 218, 219, 221, 223, 225, 226, 235, 237, 237, 238, 248, 251, 274, 274, 284, 287, 287, 294, 298, 306, 310, 314, 323, 324, 325, 328, 343], "H": [46, 46, 46, 55, 55, 55, 88, 88, 88, 91, 91, 98, 98, 98, 108, 108, 108, 113, 113, 113, 119, 119, 119, 130, 130, 130, 150, 150, 150, 159, 182, 182, 182, 184, 184, 184, 191, 191, 207, 216, 216, 216, 224, 224, 224, 238, 238, 238, 238, 243, 243, 280, 280, 282, 282, 282, 304, 304, 304, 310, 318, 318, 318, 327, 327, 327]}, "dispersion_cm-1": {"(ζ, 0, 0)": {"ζ = 0": [0, 0, 0, 58, 58, 58, 92, 92, 92, 96, 96, 96, 100, 100, 101, 106, 106, 115, 115, 117, 129, 129, 129, 134, 134, 134, 142, 147, 147, 147, 181, 181, 181, 184, 184, 190, 190, 198, 222, 222, 222, 223, 223, 223, 223, 236, 236, 239, 241, 241, 245, 272, 272, 292, 292, 293, 293, 293, 306, 312, 319, 319, 319, 322, 322, 345], "ζ = 1/2*": [32, 32, 52, 52, 57, 57, 90, 93, 94, 94, 96, 96, 98, 100, 106, 106, 107, 114, 114, 119, 124, 127, 127, 129, 129, 130, 148, 149, 149, 153, 160, 182, 182, 184, 184, 191, 202, 204, 212, 219, 219, 220, 224, 225, 225, 233, 237, 237, 238, 242, 249, 274, 274, 286, 286, 290, 297, 297, 303, 312, 318, 320, 320, 326, 326, 342], "ζ = 1": [46, 46, 46, 55, 55, 55, 88, 88, 88, 91, 91, 98, 98, 98, 108, 108, 108, 113, 113, 113, 119, 119, 119, 130, 130, 130, 150, 150, 150, 159, 182, 182, 182, 184, 184, 184, 191, 191, 207, 216, 216, 216, 224, 224, 224, 238, 238, 238, 238, 243, 243, 280, 280, 282, 282, 282, 304, 304, 304, 310, 318, 318, 318, 327, 327, 327]}, "(ζ, ζ, 0)": {"ζ = 0": [0, 0, 0, 58, 58, 58, 92, 92, 92, 96, 96, 96, 100, 100, 101, 106, 106, 115, 115, 117, 129, 129, 129, 134, 134, 134, 142, 147, 147, 147, 181, 181, 181, 184, 184, 190, 190, 198, 222, 222, 222, 223, 223, 223, 223, 236, 236, 239, 241, 241, 245, 272, 272, 292, 292, 293, 293, 293, 306, 312, 319, 319, 319, 322, 322, 345], "ζ = 1/4*": [23, 31, 44, 53, 55, 55, 91, 92, 93, 95, 97, 100, 101, 101, 103, 104, 106, 114, 114, 119, 125, 127, 128, 129, 131, 135, 147, 148, 148, 149, 164, 176, 182, 182, 184, 197, 200, 201, 220, 220, 220, 222, 223, 225, 225, 235, 236, 237, 238, 246, 249, 273, 273, 288, 289, 290, 293, 295, 306, 313, 315, 322, 322, 323, 324, 344], "ζ = 1/2": [39, 41, 47, 50, 52, 66, 93, 93, 94, 96, 97, 98, 99, 101, 105, 107, 108, 112, 114, 119, 122, 124, 126, 127, 129, 135, 147, 149, 151, 151, 153, 172, 180, 182, 184, 202, 203, 205, 216, 218, 219, 221, 223, 225, 226, 235, 237, 237, 238, 248, 251, 274, 274, 284, 287, 287, 294, 298, 306, 310, 314, 323, 324, 325, 328, 343]}, "(ζ, ζ, ζ)": {"ζ = 0": [0, 0, 0, 58, 58, 58, 92, 92, 92, 96, 96, 96, 100, 100, 101, 106, 106, 115, 115, 117, 129, 129, 129, 134, 134, 134, 142, 147, 147, 147, 181, 181, 181, 184, 184, 190, 190, 198, 222, 222, 222, 223, 223, 223, 223, 236, 236, 239, 241, 241, 245, 272, 272, 292, 292, 293, 293, 293, 306, 312, 319, 319, 319, 322, 322, 345], "ζ = 1/2*": [42, 42, 42, 59, 59, 59, 94, 94, 94, 98, 98, 102, 102, 102, 107, 107, 107, 114, 114, 114, 124, 124, 124, 129, 129, 129, 149, 149, 149, 150, 155, 155, 181, 181, 199, 202, 204, 204, 204, 219, 219, 219, 226, 226, 226, 237, 237, 237, 248, 248, 252, 274, 274, 287, 287, 287, 295, 295, 295, 316, 317, 317, 317, 337, 337, 337], "ζ = 1": [46, 46, 46, 55, 55, 55, 88, 88, 88, 91, 91, 98, 98, 98, 108, 108, 108, 113, 113, 113, 119, 119, 119, 130, 130, 130, 150, 150, 150, 159, 182, 182, 182, 184, 184, 184, 191, 191, 207, 216, 216, 216, 224, 224, 224, 238, 238, 238, 238, 243, 243, 280, 280, 282, 282, 282, 304, 304, 304, 310, 318, 318, 318, 327, 327, 327]}}, "density_of_states": {"bin_width_cm-1": 20, "percent_of_modes": [0, 1, 7, 1, 11, 11, 9, 7, 2, 6, 8, 11, 4, 3, 7, 6, 5, 1]}, "mean_frequency_cm-1": 184, "mean_frequency_by_element_cm-1": {"Co": 284, "Zr": 180, "Cl": 179}, "debye_temperature_of_the_mean_frequency_K": 352, "widest_gap_cm-1": 22, "branch_groups": [{"branches": 6, "range_cm-1": [0, 66], "kinetic_energy_percent": {"Cl": 52, "Zr": 45}}, {"branches": 20, "range_cm-1": [88, 135], "kinetic_energy_percent": {"Cl": 82, "Zr": 18}}, {"branches": 19, "range_cm-1": [142, 226], "kinetic_energy_percent": {"Cl": 63, "Zr": 36}}, {"branches": 6, "range_cm-1": [233, 252], "kinetic_energy_percent": {"Cl": 72, "Zr": 22}}, {"branches": 15, "range_cm-1": [272, 345], "kinetic_energy_percent": {"Cl": 62, "Zr": 23, "Co": 15}}], "zero_point_energy_meV_per_atom": 34.2, "vibrational_free_energy_meV_per_atom": {"50 K": 34, "100 K": 30, "200 K": 12, "298 K": -17, "600 K": -147, "1000 K": -378}, "vibrational_entropy_J_per_K_mol_atoms": {"50 K": 3.5, "100 K": 10.8, "200 K": 23.4, "298 K": 32.3, "600 K": 49.0, "1000 K": 61.6}, "isochoric_heat_capacity_J_per_K_mol_atoms": {"50 K": 6.6, "100 K": 14.6, "200 K": 21.2, "298 K": 23.1, "600 K": 24.5, "1000 K": 24.8}, "isochoric_specific_heat_at_298_K_J_per_g_K": 0.447, "mean_on_site_force_constant_N_per_m": {"Co": 302, "Zr": 213, "Cl": 81}, "rms_displacement_along_one_axis_at_298_K_Å": {"Co": 0.08, "Zr": 0.097, "Cl": 0.13}, "rms_displacement_along_one_axis_at_0_K_Å": {"Co": 0.037, "Zr": 0.039, "Cl": 0.059}}, "structure": {"cell": {"a": 10.266}, "sites": [["Co", "2a", 0, 0, 0], ["Zr", "12e", 0.2392, 0, 0], ["Cl", "6b", 0, 0.5, 0.5], ["Cl", "24h", 0, 0.2476, 0.2476]], "relaxed_in": "r²SCAN", "starting_structure": "a calculated one from the Materials Project"}, "ground_state": {"method": "r²SCAN", "program": "dft", "energy_above_hull_meV_per_atom": 0, "magnetic_order": "none"}, "notes_on_the_results": {"notes": ["The zone's boundary is listed only where a wave doubles the cell. The softest mode there has 54% of its kinetic energy on Zr and 40% on Cl, and moves the atoms mostly across the wavevector."]}, "run_times": {"this_property": ["r²SCAN single point (22 atoms, 4×4×4 k-mesh): 18 s on 4 vCPUs (AMD EPYC).", "r²SCAN single point, 19 runs: from 19 s (22 atoms, 4×4×4 k-mesh) to 46 s (44 atoms, 32 k-points) on 16 vCPUs (AMD EPYC), summing to 11 min.", "r²SCAN DFPT permittivity and Born charges with their ground state (22 atoms, 4×4×4 k-mesh, further k-points of its own for the field's response): 20 s on 16 vCPUs (AMD EPYC).", "phonopy, phonon spectrum and thermal properties from given force constants (22 atoms): 5 s on 4 vCPUs (Intel Xeon).", "phonopy, phonon density of states from given force constants (22 atoms): 3 s on 4 vCPUs (Intel Xeon).", "phonopy, phonon dispersion from given force constants (22 atoms): 3 s on 4 vCPUs (Intel Xeon).", "Together these used 3.2 vCPU-hours."]}}